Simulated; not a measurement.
{"formula": "TiFeRhGa", "space_group": "F-43m", "property": "dielectric response", "method": {"name": "PBEsol+U (U = 3.5 eV on Fe) perturbation theory, at 0 K", "program": "dft", "known_error": "In our tests of PBEsol on magnetic insulators, nearly all with a U, the electronic permittivity was typically 17% above the measured one (17 crystals, whose mean errors ran from 5 to 40%), and the static one typically 15% off, mostly too high, and at worst by about 43% (19, many measured at room temperature)."}, "notes": ["HSE06, or a U, can also open a gap in a crystal that is really a metal, and an insulator's response then doesn't apply to it.", "The remaining notes are on the crystal's structure and ground state.", "r²SCAN puts the magnetic metals Cr, Fe and Co too low in energy beside many of their compounds, so one that has been made can seem unstable, most of all where that element is among its competing phases.", "r²SCAN can give a metal moments that are too large, or that the real one lacks, and can choose the wrong order."], "caution": "Some of these results are doubtful; see the notes after them.", "structure": {"cell": {"a": 5.943}, "sites": [["Ti", "4a", 0, 0, 0], ["Fe", "4c", 0.25, 0.25, 0.25], ["Rh", "4d", 0.75, 0.75, 0.75], ["Ga", "4b", 0.5, 0.5, 0.5]], "relaxed_in": "r²SCAN", "starting_structure": "a calculated one from the Open Quantum Materials Database"}, "values": {"static_permittivity": null, "electronic_permittivity": null, "ionic_permittivity": null, "refractive_index": null, "principal_refractive_indices": null, "birefringence": null, "reflectance_below_the_gap": null, "electronic_polarisability_Å3_per_formula_unit": null, "static_permittivity_tensor": null, "electronic_permittivity_tensor": null, "born_charges_e": null, "infrared_active_frequencies_cm-1": null, "permittivity_that_each_adds": null, "other_optical_frequencies_cm-1": null, "highest_polar_longitudinal_frequency_cm-1": null}, "ground_state": {"method": "r²SCAN", "program": "dft", "energy_above_hull_meV_per_atom": 26, "magnetic_order": "antiferromagnetic"}, "notes_on_the_results": {"notes": ["Those differ slightly, which adds to the error of any difference between the runs, and can by itself fail a check.", "No permittivity is given. In r²SCAN the gap is under 0.3 eV, so the crystal was relaxed again in PBEsol+U, with a U of 3.5 eV on Fe. These results are for that crystal, and the structure that is given is the one from which it began. The new cell is 4.4% larger, with the space group Cm. Any axes, sites and symmetries in these results are that group's. Its largest moment is 2.6 μB, against the ground state's 0.9. In PBEsol+U the crystal has no gap, so it screens a steady field completely.", "The crystal has no gap in r²SCAN, and a separate run found one of 0.24 eV in HSE06."]}, "run_times": {"this_property": ["r²SCAN+U single point, 11 runs (8 atoms, spin-polarised): from 8 s (49 k-points, light settings) to 29 s (108 k-points) on 4 vCPUs, summing to 2.7 min.", "r²SCAN+U single point (8 atoms, 864 k-points, spin-polarised): 19 s on 16 vCPUs (AMD EPYC).", "r²SCAN+U search for the lowest filling of the orbitals, 2 runs (8 atoms, spin-polarised, light settings): 9 s (25 k-points) and 22 s (36 k-points) on 4 vCPUs (AMD EPYC).", "r²SCAN+U single point, 3 runs (8 atoms, spin-polarised): from 35 s (108 k-points) to 4.1 min (49 k-points, light settings) on 4 vCPUs (AMD EPYC), summing to 7.9 min.", "r²SCAN+U relaxation (8 atoms, 392 k-points, spin-polarised, 7 steps): 21 s on 16 vCPUs (AMD EPYC).", "PBEsol+U single point, 9 runs (8 atoms, spin-polarised): from 5 s (49 k-points, light settings) to 37 s (864 k-points) on 4 vCPUs (AMD EPYC), summing to 1.9 min.", "PBEsol+U single point (8 atoms, 864 k-points, spin-polarised): 25 s on 16 vCPUs (AMD EPYC).", "PBEsol+U search for the lowest filling of the orbitals, 2 runs (8 atoms, 36 k-points, spin-polarised, light settings): 5 to 12 s each on 4 vCPUs (AMD EPYC).", "PBEsol+U single point, 4 runs (8 atoms, spin-polarised): from 10 s (49 k-points, light settings) to 62 s (108 k-points) on 4 vCPUs (AMD EPYC), summing to 2.0 min.", "PBEsol+U relaxation, 3 runs (8 atoms, spin-polarised): from 15 s (375 k-points, 2 steps) to 43 s (392 k-points, 10 steps) on 16 vCPUs (AMD EPYC), summing to 79 s.", "PBEsol+U single point with band energies, 3 runs (8 atoms, 864 k-points, spin-polarised): from 18 s (bands at 20 k-points) to 43 s (bands at 548 k-points) on 16 vCPUs (AMD EPYC), summing to 84 s.", "Together these used 2.0 vCPU-hours."]}}